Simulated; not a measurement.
{"formula": "CaBiGaB2O7", "space_group": "Cmm2", "property": "Raman spectrum", "method": {"name": "harmonic modes at Γ, from force constants, Born charges and Raman tensors by perturbation theory in r²SCAN, with Placzek's formula for a powder's areas at 532 nm and 300 K, off resonance", "program": "The DFT code, with our own scripts for the modes, their symmetries and their areas", "known_error": "In our tests on 40 insulators, half of 110 measured Raman lines were met within 1.4%, and nine in ten within 7%; the line of largest area was the one that is measured strongest in 8 of 10 crystals (whose spectra we took from memory), and no efficiency was set against a measured one."}, "notes": ["Strongest means of largest area. Widths aren't calculated, and a narrow line may stand taller.", "Only a few kinds of bond are examined in naming a mode's motion, so it may also stretch others.", "The vibrations are calculated without spin–orbit coupling, which can shift them with such heavy atoms.", "Stability away from Γ wasn't calculated.", "The remaining notes are on the crystal's structure and ground state.", "With spin–orbit coupling a gap in r²SCAN is usually too narrow, so it needn't be nearer the real one than the gap without."], "structure": {"cell": {"a": 10.483, "b": 10.482, "c": 4.794}, "sites": [["Ca", "4e", 0, 0.1622, 0], ["Bi", "4d", 0.3326, 0, 0.0084], ["Ga", "4c", 0.25, 0.25, 0.5054], ["B", "4d", 0.1311, 0, 0.4488], ["B", "4e", 0, 0.3646, 0.5611], ["O", "2a", 0, 0, 0.3476], ["O", "2b", 0, 0.5, 0.6568], ["O", "4d", 0.1448, 0, 0.7445], ["O", "4e", 0, 0.3501, 0.2695], ["O", "8f", 0.1146, 0.3068, 0.7131], ["O", "8f", 0.1923, 0.1141, 0.2986]], "relaxed_in": "r²SCAN", "starting_structure": "a calculated one from the Materials Project"}, "values": {"lines_allowed_by_symmetry": 69, "strongest_line_cm-1": 452, "strongest_line_percent_of_area": 22, "strongest_line_efficiency_1e-9_per_cm_per_sr": 84, "total_efficiency_1e-9_per_cm_per_sr": 380, "lines": [{"frequency_cm-1": 51, "symmetry": "B1", "area_percent_of_strongest": 46, "kinetic_energy_and_motion": "Bi 85%"}, {"frequency_cm-1": 64, "symmetry": "A2", "area_percent_of_strongest": 14, "kinetic_energy_and_motion": "Bi 91%"}, {"frequency_cm-1": 102, "symmetry": "A1", "area_percent_of_strongest": 31, "kinetic_energy_and_motion": "Bi 67%, Ca 17%"}, {"frequency_cm-1": 108, "symmetry": "B1", "area_percent_of_strongest": 11, "kinetic_energy_and_motion": "Bi 44%, Ga 32%, O 20%"}, {"frequency_cm-1": 117, "symmetry": "B2", "area_percent_of_strongest": "<1", "kinetic_energy_and_motion": "O 37%, Ga 24%, Bi 19%"}, {"frequency_cm-1": 139, "symmetry": "A1", "area_percent_of_strongest": 2, "kinetic_energy_and_motion": "Bi 71%"}, {"frequency_cm-1": 144, "symmetry": "A2", "area_percent_of_strongest": "<1", "kinetic_energy_and_motion": "O 55%, Ca 23%, Ga 17%"}, {"frequency_cm-1": 153, "symmetry": "B2", "area_percent_of_strongest": 5, "kinetic_energy_and_motion": "O 37%, Bi 33%"}, {"frequency_cm-1": 160, "symmetry": "B1", "area_percent_of_strongest": 1, "kinetic_energy_and_motion": "O 48%, Ga 29%"}, {"frequency_cm-1": 174, "symmetry": "B2", "area_percent_of_strongest": "<1", "kinetic_energy_and_motion": "Ca 75%"}, {"frequency_cm-1": 180, "symmetry": "A2", "area_percent_of_strongest": "<1", "kinetic_energy_and_motion": "Ga 63%, O 33%"}, {"frequency_cm-1": 191, "symmetry": "B1", "area_percent_of_strongest": 1, "kinetic_energy_and_motion": "O 55%, Ga 28%"}, {"frequency_cm-1": 192, "symmetry": "B2", "area_percent_of_strongest": "<1", "kinetic_energy_and_motion": "Ga 42%, O 41%"}, {"frequency_cm-1": 200, "symmetry": "A2", "area_percent_of_strongest": 7, "kinetic_energy_and_motion": "Ca 48%, O 45%"}, {"frequency_cm-1": 210, "symmetry": "A1", "area_percent_of_strongest": 7, "kinetic_energy_and_motion": "Ca 57%, Ga 23%, O 17%"}, {"frequency_cm-1": 230, "symmetry": "A2", "area_percent_of_strongest": "<1", "kinetic_energy_and_motion": "O 62%, Ca 24%"}, {"frequency_cm-1": 230, "symmetry": "B2", "area_percent_of_strongest": "<1", "kinetic_energy_and_motion": "O 80%"}, {"frequency_cm-1": 236, "symmetry": "B1", "area_percent_of_strongest": 1, "kinetic_energy_and_motion": "Ca 65%, O 23%"}, {"frequency_cm-1": 240, "symmetry": "A1", "area_percent_of_strongest": 5, "kinetic_energy_and_motion": "O 53%, Ga 28%"}, {"frequency_cm-1": 245, "symmetry": "B1", "area_percent_of_strongest": 3, "kinetic_energy_and_motion": "O 79%"}, {"frequency_cm-1": 261, "symmetry": "B2", "area_percent_of_strongest": 1, "kinetic_energy_and_motion": "O 57%, Ga 24%"}, {"frequency_cm-1": 264, "symmetry": "A1", "area_percent_of_strongest": 7, "kinetic_energy_and_motion": "O 68%, Ca 18%"}, {"frequency_cm-1": 266, "symmetry": "B1", "area_percent_of_strongest": 4, "kinetic_energy_and_motion": "O 77%"}, {"frequency_cm-1": 268, "symmetry": "A1", "area_percent_of_strongest": 4, "kinetic_energy_and_motion": "O 78%; shifts B₂O₇ groups"}, {"frequency_cm-1": 285, "symmetry": "B2", "area_percent_of_strongest": 2, "kinetic_energy_and_motion": "O 47%, Ca 45%"}, {"frequency_cm-1": 301, "symmetry": "A1", "area_percent_of_strongest": 2, "kinetic_energy_and_motion": "Ca 54%, O 35%"}, {"frequency_cm-1": 325, "symmetry": "B2", "area_percent_of_strongest": 12, "kinetic_energy_and_motion": "O 60%, Ga 26%"}, {"frequency_cm-1": 330, "symmetry": "A1", "area_percent_of_strongest": 32, "kinetic_energy_and_motion": "O 88%; bends B₂O₇ groups"}, {"frequency_cm-1": 333, "symmetry": "A2", "area_percent_of_strongest": "<1", "kinetic_energy_and_motion": "O 99%; bends B₂O₇ groups"}, {"frequency_cm-1": 345, "symmetry": "B1", "area_percent_of_strongest": 4, "kinetic_energy_and_motion": "O 56%, Ga 36%"}, {"frequency_cm-1": 353, "symmetry": "A2", "area_percent_of_strongest": "<1", "kinetic_energy_and_motion": "O 97%; bends B₂O₇ groups"}, {"frequency_cm-1": 361, "symmetry": "A1", "area_percent_of_strongest": 8, "kinetic_energy_and_motion": "O 87%; bends B₂O₇ groups"}, {"frequency_cm-1": 385, "symmetry": "B2", "area_percent_of_strongest": 1, "kinetic_energy_and_motion": "O 88%; bends B₂O₇ groups"}, {"frequency_cm-1": 390, "symmetry": "B1", "area_percent_of_strongest": "<1", "kinetic_energy_and_motion": "O 90%; bends B₂O₇ groups"}, {"frequency_cm-1": 416, "symmetry": "B1", "area_percent_of_strongest": 2, "kinetic_energy_and_motion": "O 95%; bends B₂O₇ groups"}, {"frequency_cm-1": 416, "symmetry": "B2", "area_percent_of_strongest": "<1", "kinetic_energy_and_motion": "O 90%; bends B₂O₇ groups"}, {"frequency_cm-1": 452, "symmetry": "A1", "area_percent_of_strongest": 100, "kinetic_energy_and_motion": "O 84%; bends B₂O₇ groups"}, {"frequency_cm-1": 507, "symmetry": "A2", "area_percent_of_strongest": 2, "kinetic_energy_and_motion": "O 97%; bends B₂O₇ groups"}, {"frequency_cm-1": 512, "symmetry": "B2", "area_percent_of_strongest": 3, "kinetic_energy_and_motion": "O 86%"}, {"frequency_cm-1": 522, "symmetry": "B1", "area_percent_of_strongest": 1, "kinetic_energy_and_motion": "O 92%"}, {"frequency_cm-1": 528, "symmetry": "A2", "area_percent_of_strongest": 2, "kinetic_energy_and_motion": "O 92%; bends B₂O₇ groups"}, {"frequency_cm-1": 544, "symmetry": "A1", "area_percent_of_strongest": 9, "kinetic_energy_and_motion": "O 98%; bends B₂O₇ groups"}, {"frequency_cm-1": 554, "symmetry": "A1", "area_percent_of_strongest": 5, "kinetic_energy_and_motion": "O 96%; bends B₂O₇ groups"}, {"frequency_cm-1": 617, "symmetry": "B1", "area_percent_of_strongest": "<1", "kinetic_energy_and_motion": "O 85%; bends B₂O₇ groups"}, {"frequency_cm-1": 619, "symmetry": "B2", "area_percent_of_strongest": 2, "kinetic_energy_and_motion": "O 88%; bends B₂O₇ groups"}, {"frequency_cm-1": 620, "symmetry": "A2", "area_percent_of_strongest": 1, "kinetic_energy_and_motion": "O 74%, B 23%; bends B₂O₇ groups"}, {"frequency_cm-1": 629, "symmetry": "A2", "area_percent_of_strongest": "<1", "kinetic_energy_and_motion": "O 77%, B 17%; bends B₂O₇ groups"}, {"frequency_cm-1": 651, "symmetry": "B2", "area_percent_of_strongest": "<1", "kinetic_energy_and_motion": "O 85%; stretches Ga–O"}, {"frequency_cm-1": 655, "symmetry": "B1", "area_percent_of_strongest": 1, "kinetic_energy_and_motion": "O 82%; stretches Ga–O"}, {"frequency_cm-1": 696, "symmetry": "B1", "area_percent_of_strongest": 4, "kinetic_energy_and_motion": "O 57%, B 41%"}, {"frequency_cm-1": 696, "symmetry": "B2", "area_percent_of_strongest": 4, "kinetic_energy_and_motion": "B 50%, O 48%"}, {"frequency_cm-1": 719, "symmetry": "A1", "area_percent_of_strongest": 3, "kinetic_energy_and_motion": "O 87%; stretches B–O symmetrically"}, {"frequency_cm-1": 734, "symmetry": "B2", "area_percent_of_strongest": "<1", "kinetic_energy_and_motion": "O 75%, B 21%; stretches Ga–O"}, {"frequency_cm-1": 737, "symmetry": "A2", "area_percent_of_strongest": "<1", "kinetic_energy_and_motion": "B 82%, O 18%; stretches B–O antisymmetrically"}, {"frequency_cm-1": 737, "symmetry": "A1", "area_percent_of_strongest": 18, "kinetic_energy_and_motion": "O 91%; stretches B–O symmetrically"}, {"frequency_cm-1": 749, "symmetry": "B1", "area_percent_of_strongest": 2, "kinetic_energy_and_motion": "O 78%, B 18%; stretches Ga–O"}, {"frequency_cm-1": 767, "symmetry": "B2", "area_percent_of_strongest": 6, "kinetic_energy_and_motion": "B 71%, O 28%; stretches B–O antisymmetrically"}, {"frequency_cm-1": 768, "symmetry": "A1", "area_percent_of_strongest": 8, "kinetic_energy_and_motion": "O 86%; stretches Ga–O"}, {"frequency_cm-1": 777, "symmetry": "B1", "area_percent_of_strongest": 10, "kinetic_energy_and_motion": "B 75%, O 24%; stretches B–O antisymmetrically"}, {"frequency_cm-1": 781, "symmetry": "A1", "area_percent_of_strongest": 8, "kinetic_energy_and_motion": "O 85%; bends B₂O₇ groups"}, {"frequency_cm-1": 878, "symmetry": "A2", "area_percent_of_strongest": 3, "kinetic_energy_and_motion": "B 57%, O 42%; stretches B–O antisymmetrically"}, {"frequency_cm-1": 887, "symmetry": "A1", "area_percent_of_strongest": 4, "kinetic_energy_and_motion": "B 67%, O 32%; stretches B–O"}, {"frequency_cm-1": 919, "symmetry": "A1", "area_percent_of_strongest": 12, "kinetic_energy_and_motion": "B 81%, O 19%; stretches B–O"}, {"frequency_cm-1": 953, "symmetry": "B2", "area_percent_of_strongest": 2, "kinetic_energy_and_motion": "O 83%, B 16%; stretches B–O antisymmetrically"}, {"frequency_cm-1": 986, "symmetry": "B1", "area_percent_of_strongest": 6, "kinetic_energy_and_motion": "B 56%, O 44%; stretches B–O antisymmetrically"}, {"frequency_cm-1": 1055, "symmetry": "B2", "area_percent_of_strongest": 7, "kinetic_energy_and_motion": "B 70%, O 30%; stretches B–O antisymmetrically"}, {"frequency_cm-1": 1058, "symmetry": "B1", "area_percent_of_strongest": 2, "kinetic_energy_and_motion": "O 59%, B 41%; stretches B–O antisymmetrically"}, {"frequency_cm-1": 1072, "symmetry": "A1", "area_percent_of_strongest": 4, "kinetic_energy_and_motion": "B 79%, O 21%; stretches B–O"}, {"frequency_cm-1": 1093, "symmetry": "A1", "area_percent_of_strongest": 2, "kinetic_energy_and_motion": "B 73%, O 27%; stretches B–O"}], "optical_modes_by_where_symmetry_allows_them": {"Raman": "13A2", "Raman and infrared": "20A1 + 18B1 + 18B2"}, "mean_electronic_permittivity": 3.91}, "ground_state": {"method": "r²SCAN", "program": "dft", "energy_above_hull_meV_per_atom": 2, "magnetic_order": "none"}, "notes_on_the_results": {"notes": ["In the vibration at 452 cm⁻¹, with the largest move of an atom taken as 0.1 Å, the first-order changes of length include −0.05 to +0.05 Å for B–O (1.41 to 1.54 Å long, and changing most at 1.49), +0.01 to +0.08 Å for Bi–O (2.34 to 2.67 Å long, and changing most at 2.35) and −0.07 to +0.02 Å for Ca–O (2.36 to 2.59 Å long, and changing most at 2.52).", "For the three strongest lines, the sites with at least 15% of the kinetic energy are: O6 (48%) and O5 (26%) in the A1 line at 452 cm⁻¹; Bi (85%) in the B1 line at 51 cm⁻¹; O3 (41%) and O1 (19%) in the A1 line at 330 cm⁻¹. An element's sites are numbered in the structure's order.", "Polar modes are given at their transverse frequencies, with only the Raman area that is scattered within about 15 cm⁻¹ of those. Their longitudinal and oblique waves scatter at other frequencies, up to 1213 cm⁻¹, and are left out of the lines, the total and the shares.", "The remaining notes are on the crystal's structure and ground state.", "Without spin–orbit coupling, a wide gap in r²SCAN of an oxide of Bi is typically within about 10% of the measured edge of absorption."]}, "run_times": {"this_property": ["r²SCAN DFPT Γ-point phonons, permittivity and Born charges with their ground state (24 atoms, 45 k-points, further k-points of its own for the field's response): 57 s on 16 vCPUs (AMD EPYC).", "r²SCAN DFPT Raman tensors and χ⁽²⁾ with their ground state (24 atoms, 36 k-points, further k-points of its own for the field's response): 97 s on 16 vCPUs (AMD EPYC).", "Together these used 41 vCPU-minutes."]}}